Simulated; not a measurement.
{"material": "P6/mmm TaB₂(10-11) on Pnma NiGe(001)", "family": "joints between two conductors", "design": {"substrate": "NiGe", "film": "TaB2", "fit": 1}, "method": "One abrupt interface between two stoichiometric slabs in vacuum, at 0 K, with the film strained to the substrate. Indices are on the axes of each space group's standard setting. Each crystal was relaxed beforehand in r²SCAN+rVV10 in VASP. The learned potential PET-MAD ranked its faces and endings, and with D3 chose the arrangement, and but for magnetic metals and some other magnets set the film's thinning and inner displacements and each slab's far face, which DFT holds as they are. r²SCAN+rVV10 in our DFT code (PAW, 480 eV, dipole correction) relaxed up to 6 Å on each side of the interface, and the same atoms of each slab alone, for up to three pairs of endings. The values are those of the pair with the highest work of separation less the cost of its two cuts, which is the potential's less what the bare slabs gain in DFT.", "check_against_measurements": {"summary": "The works were compared with published values for 30 pairs. The 6 pairs of solid elements, whose values rest on estimated surface energies, were 0.27 J/m² off (root mean square), but the 24 of a metal on a carbide, nitride or boride, mostly measured as liquid drops and then raised by 28% (the median by which the solid metals' calculated surface energies exceed their liquids' measured surface tensions), were 1.3 J/m² too high on average, and their differences hardly beat predicting none (1.15 against 1.26 J/m²). The work functions of 41 faces, nearly all of elements, were 0.31 eV off, and 0.11 eV too low on average. Works between other compounds, and the distance, are unchecked. About a fifth of the library was added after this comparison: most of its magnets, ordered alloys and semimetals, every crystal of over 24 atoms, and those with Pr, Nd or a noble gas.", "properties": {"work of separation": {"bar": "missed, with an error in a change of 1.18 J/m², against a bar of 0.45 and 1.44 for predicting no change", "least_change_taken_as_resolved": "1.45 J/m²"}, "contact potential": {"bar": "missed, with an error in a change of 0.41 eV, against a bar of 0.30 and 0.82 for predicting no change", "least_change_taken_as_resolved": "0.45 eV"}}}, "warnings": ["Nothing tests how far the two crystals would react in time, or whether this interface could be grown. Other faces, endings or oxygen contents can give very different values."], "caution": "Some of these results are doubtful; see the notes after them.", "substrate": {"formula": "NiGe", "space_group": "Pnma", "lattice_lengths_A": [5.315, 3.426, 5.777], "face": "(001)", "cells_in_the_ending": 1, "outer_planes_before_relaxing": "Ge, Ni at 0.6 Å, Ni at 1.3 Å, Ge at 1.9 Å", "on_the_relaxed_bare_face": "each element's outermost atom lies at a depth of 0.0 Å for Ge and 0.7 Å for Ni", "bare_work_function_eV": 4.56}, "film": {"formula": "TaB2", "space_group": "P6/mmm", "lattice_lengths_A": [3.082, 3.082, 3.31], "face": "(10-11)", "cells_in_the_ending": 1, "outer_planes_before_relaxing": "B, Ta at 0.3 Å, B at 0.7 Å, B at 2.1 Å", "on_the_relaxed_bare_face": "each element's outermost atom lies at a depth of 0.0 Å for B and 0.4 Å for Ta", "note": "The lattice lengths are the unstrained crystal's, and the bare levels the strained film's.", "bare_work_function_eV": 4.49}, "fit": "7 cells of TaB₂(10-11) on 5 of NiGe(001), with [1-10-1] along [1-10], in 91.0 Å² and 206 atoms; the film is strained by +0.7% and −1.4% in the plane and +0.3% along its normal", "values": {"work_of_separation_J_per_m2": 2.19, "shortest_distance_across_A": 1.99, "contact_potential_eV": -0.08}, "standard_errors": {}, "definitions": {"work_of_separation_J_per_m2": "The energy to part the interface into two relaxed slabs, with the film still strained.", "shortest_distance_across_A": "The shortest distance between an atom of the substrate and one of the film.", "contact_potential_eV": "The film's work function less the substrate's, on the bare faces that join."}, "search": ["the learned potential PET-MAD, with D3's dispersion, relaxed 32 placings, and has a work of separation of 2.58 J/m² for this one", "NiGe ends, before relaxing and in one cell of its face, in Ge, Ni at 0.6 Å, Ni at 1.3 Å, Ge at 1.9 Å", "TaB₂ ends, before relaxing and in one cell of its face, in B, Ta at 0.3 Å, B at 0.7 Å, B at 2.1 Å"], "other_endings": [], "bonding": "shortest distance across 1.99 Å (B–Ni, the film's atom first); contacts within 1.17 times their covalent radii and 0.7 Å of both atoms' shortest: B–Ni 11.0 per nm² at 1.99–2.36 Å, B–Ge 4.4 per nm² at 2.10–2.35 Å, Ta–Ni 8.8 per nm² at 2.56–3.44 Å, Ta–Ge 5.5 per nm² at 2.66–2.88 Å", "structure": {"cell_A": [[3.426, 5.315, 0.0], [-13.703, 5.315, 0.0], [0.0, 0.0, 36.0]], "symbols": "Ge Ni Ni Ge Ge Ni Ni Ge Ge Ni Ni Ge Ge Ni Ni Ge Ge Ni Ni Ge Ge Ni Ni Ge Ge Ni Ni Ge Ge Ni Ni Ge Ge Ni Ni Ge Ge Ni Ni Ge Ge Ni Ni Ge Ge Ni Ni Ge Ge Ni Ni Ge Ge Ni Ni Ge Ge Ni Ni Ge Ge Ni Ni Ge Ge Ni Ni Ge Ge Ni Ni Ge Ge Ni Ni Ge Ge Ni Ni Ge B Ta B B Ta B B Ta B B Ta B B Ta B B Ta B B Ta B B Ta B B Ta B B Ta B B Ta B B Ta B B Ta B B Ta B B Ta B B Ta B B Ta B B Ta B B Ta B B Ta B B Ta B B Ta B B Ta B B Ta B B Ta B B Ta B B Ta B B Ta B B Ta B B Ta B B Ta B B Ta B B Ta B B Ta B B Ta B B Ta B B Ta B B Ta B B Ta B B Ta B B Ta B B Ta B", "substrate_atoms": 80, "positions_from_the_learned_potential_A": [[-9.42, 6.93, 6.5], [-7.71, 5.44, 7.05], [-7.7, 8.03, 7.63], [-9.42, 9.6, 8.16], [-7.7, 6.37, 9.26], [-9.42, 7.96, 9.83], [-12.84, 5.28, 10.48], [-7.71, 8.99, 11.11], [-9.43, 6.92, 12.13], [-7.65, 5.36, 12.74], [-7.7, 7.95, 13.41], [-9.5, 9.42, 14.26], [-7.25, 6.18, 14.99], [-10.15, 8.07, 16.4], [-13.06, 5.3, 16.53], [-7.89, 8.72, 16.42], [-5.99, 6.93, 6.5], [-4.28, 5.44, 7.05], [-4.28, 8.03, 7.63], [-9.42, 4.29, 8.16], [-4.28, 6.37, 9.26], [-5.99, 7.96, 9.83], [-9.42, 5.28, 10.48], [-7.71, 3.68, 11.11], [-6.0, 6.96, 12.05], [-4.33, 5.34, 12.79], [-4.33, 7.96, 13.35], [-9.42, 4.25, 13.81], [-4.33, 6.33, 15.07], [-5.88, 8.0, 15.51], [-10.64, 5.74, 17.21], [-8.6, 4.63, 16.54], [-2.56, 6.93, 6.5], [-0.85, 5.44, 7.05], [-4.28, 2.71, 7.63], [-5.99, 4.29, 8.16], [-0.85, 6.37, 9.26], [-5.99, 2.65, 9.83], [-5.99, 5.28, 10.48], [-4.28, 3.68, 11.11], [-2.58, 6.94, 12.11], [-0.86, 5.36, 12.75], [-4.16, 2.72, 13.24], [-5.98, 4.07, 13.94], [-1.23, 6.68, 14.98], [-6.61, 2.94, 15.88], [-6.38, 5.13, 17.15], [-4.42, 3.82, 16.62], [0.86, 1.62, 6.5], [-11.13, 5.44, 7.05], [-11.13, 8.03, 7.63], [0.86, 4.29, 8.16], [-11.13, 6.37, 9.26], [0.86, 2.65, 9.83], [0.86, 5.28, 10.48], [-11.13, 8.99, 11.11], [0.82, 1.62, 12.11], [-11.25, 5.3, 12.86], [-11.15, 7.94, 13.39], [0.84, 4.21, 13.92], [-11.18, 6.27, 15.05], [0.93, 2.55, 15.55], [-0.19, 5.92, 16.83], [1.82, 4.47, 16.58], [-2.56, 1.62, 6.5], [2.57, 5.44, 7.05], [-0.85, 2.71, 7.63], [-2.57, 4.29, 8.16], [-0.85, 1.05, 9.26], [-2.57, 2.65, 9.83], [-2.57, 5.28, 10.48], [-0.86, 3.68, 11.11], [-2.52, 1.58, 12.08], [2.62, 5.3, 12.83], [-0.91, 2.67, 13.38], [-2.56, 4.34, 14.01], [-0.97, 1.11, 15.1], [-2.73, 2.66, 15.6], [-2.62, 5.37, 16.3], [-0.86, 3.61, 16.63], [-10.96, 7.32, 29.5], [0.76, 3.2, 29.08], [-10.56, 8.95, 29.25], [-9.48, 9.15, 27.44], [-11.02, 7.31, 27.09], [-8.66, 7.74, 26.77], [1.76, 3.39, 25.37], [-9.59, 9.14, 25.03], [-11.15, 7.29, 24.68], [-10.06, 7.49, 23.3], [1.59, 3.37, 22.96], [-9.75, 9.11, 22.61], [-12.57, 7.04, 21.22], [-10.21, 7.47, 20.88], [1.47, 3.34, 20.56], [-11.15, 8.86, 19.1], [1.02, 1.71, 18.83], [-10.35, 7.46, 18.43], [-6.55, 6.56, 29.5], [-8.54, 7.75, 29.08], [-6.16, 8.19, 29.25], [-5.08, 8.39, 27.44], [-6.61, 6.55, 27.09], [-4.26, 6.98, 26.77], [-7.54, 7.95, 25.37], [-5.18, 8.38, 25.03], [-6.74, 6.53, 24.68], [-5.65, 6.73, 23.3], [-7.7, 7.92, 22.95], [-5.35, 8.35, 22.61], [-8.16, 6.29, 21.21], [-5.8, 6.71, 20.88], [-7.84, 7.91, 20.52], [-6.75, 8.1, 19.02], [-8.3, 6.28, 18.85], [-5.92, 6.7, 18.45], [-2.15, 5.8, 29.5], [-4.14, 6.99, 29.08], [-5.18, 2.12, 29.25], [-4.1, 2.32, 27.44], [-2.21, 5.79, 27.09], [0.15, 6.22, 26.77], [-3.13, 7.19, 25.37], [-4.2, 2.31, 25.03], [-2.34, 5.77, 24.68], [-1.25, 5.97, 23.3], [-3.3, 7.16, 22.95], [-4.37, 2.28, 22.6], [-3.76, 5.52, 21.21], [-1.4, 5.96, 20.87], [-3.43, 7.14, 20.51], [-2.36, 7.32, 19.01], [-3.9, 5.51, 18.84], [-1.58, 5.89, 18.33], [2.26, 5.04, 29.5], [0.27, 6.24, 29.08], [-0.77, 1.36, 29.25], [0.3, 1.56, 27.44], [2.2, 5.03, 27.09], [-12.58, 5.46, 26.77], [-2.15, 1.12, 25.37], [0.2, 1.55, 25.03], [2.06, 5.01, 24.68], [3.16, 5.21, 23.3], [-2.32, 1.09, 22.96], [0.03, 1.52, 22.61], [0.66, 4.77, 21.26], [3.0, 5.19, 20.88], [-2.45, 1.07, 20.55], [-1.35, 1.27, 19.08], [0.53, 4.74, 18.95], [2.89, 5.18, 18.42], [-10.47, 4.29, 29.5], [-12.46, 5.48, 29.08], [-10.07, 5.92, 29.25], [-8.99, 6.11, 27.44], [-10.53, 4.27, 27.09], [-8.17, 4.7, 26.77], [-11.45, 5.67, 25.37], [-9.1, 6.1, 25.03], [-10.66, 4.26, 24.68], [-9.57, 4.45, 23.3], [-11.62, 5.65, 22.95], [-9.27, 6.08, 22.6], [-8.65, 9.31, 21.22], [-9.72, 4.43, 20.88], [-11.77, 5.63, 20.54], [-10.64, 5.84, 19.2], [-8.8, 9.3, 18.85], [-9.85, 4.41, 18.52], [-6.06, 3.53, 29.5], [-8.05, 4.72, 29.08], [-5.67, 5.16, 29.25], [-4.59, 5.35, 27.44], [-6.12, 3.51, 27.09], [-3.77, 3.94, 26.77], [-7.05, 4.91, 25.37], [-4.69, 5.34, 25.03], [-6.26, 3.5, 24.68], [-5.16, 3.7, 23.3], [-7.22, 4.88, 22.95], [-4.87, 5.31, 22.6], [-7.67, 3.24, 21.21], [-5.32, 3.67, 20.86], [-7.36, 4.87, 20.52], [-6.24, 5.08, 19.16], [-7.81, 3.22, 18.83], [-5.48, 3.63, 18.46], [-1.66, 2.77, 29.5], [-3.65, 3.96, 29.08], [-1.26, 4.4, 29.25], [-0.19, 4.59, 27.44], [-1.72, 2.75, 27.09], [0.64, 3.18, 26.77], [-2.64, 4.15, 25.37], [-0.29, 4.58, 25.03], [-1.85, 2.74, 24.68], [-0.76, 2.94, 23.3], [-2.81, 4.13, 22.95], [-0.46, 4.56, 22.61], [-3.27, 2.48, 21.22], [-0.91, 2.92, 20.91], [-2.96, 4.11, 20.53], [-1.87, 4.3, 19.14], [-3.39, 2.45, 18.85], [-1.05, 2.89, 18.57]], "relaxed_positions_A": [[-9.42, 6.93, 6.5], [-7.71, 5.44, 7.05], [-7.7, 8.03, 7.63], [-9.42, 9.6, 8.16], [-7.7, 6.37, 9.26], [-9.42, 7.96, 9.83], [-12.84, 5.28, 10.48], [-7.71, 8.99, 11.11], [-9.43, 6.94, 12.14], [-7.63, 5.36, 12.74], [-7.69, 7.98, 13.39], [-9.51, 9.43, 14.21], [-7.23, 6.18, 15.01], [-10.21, 8.08, 16.33], [-13.06, 5.32, 16.56], [-7.94, 8.77, 16.38], [-5.99, 6.93, 6.5], [-4.28, 5.44, 7.05], [-4.28, 8.03, 7.63], [-9.42, 4.29, 8.16], [-4.28, 6.37, 9.26], [-5.99, 7.96, 9.83], [-9.42, 5.28, 10.48], [-7.71, 3.68, 11.11], [-6.0, 6.97, 12.04], [-4.32, 5.34, 12.76], [-4.33, 8.0, 13.34], [-9.41, 4.33, 13.81], [-4.37, 6.34, 15.04], [-5.94, 8.05, 15.44], [-10.61, 5.73, 17.22], [-8.59, 4.59, 16.56], [-2.56, 6.93, 6.5], [-0.85, 5.44, 7.05], [-4.28, 2.71, 7.63], [-5.99, 4.29, 8.16], [-0.85, 6.37, 9.26], [-5.99, 2.65, 9.83], [-5.99, 5.28, 10.48], [-4.28, 3.68, 11.11], [-2.59, 6.95, 12.1], [-0.87, 5.37, 12.76], [-4.2, 2.7, 13.25], [-5.97, 4.1, 13.97], [-1.26, 6.66, 14.99], [-6.6, 2.9, 15.86], [-6.4, 5.05, 17.22], [-4.42, 3.79, 16.64], [0.86, 1.62, 6.5], [-11.13, 5.44, 7.05], [-11.13, 8.03, 7.63], [0.86, 4.29, 8.16], [-11.13, 6.37, 9.26], [0.86, 2.65, 9.83], [0.86, 5.28, 10.48], [-11.13, 8.99, 11.11], [0.81, 1.64, 12.1], [-11.25, 5.31, 12.84], [-11.18, 7.94, 13.38], [0.84, 4.25, 13.92], [-11.21, 6.26, 15.06], [0.91, 2.58, 15.54], [-0.2, 5.93, 16.85], [1.8, 4.48, 16.59], [-2.56, 1.62, 6.5], [2.57, 5.44, 7.05], [-0.85, 2.71, 7.63], [-2.57, 4.29, 8.16], [-0.85, 1.05, 9.26], [-2.57, 2.65, 9.83], [-2.57, 5.28, 10.48], [-0.86, 3.68, 11.11], [-2.52, 1.6, 12.07], [2.62, 5.32, 12.81], [-0.91, 2.69, 13.38], [-2.59, 4.35, 14.01], [-0.95, 1.1, 15.08], [-2.72, 2.64, 15.59], [-2.66, 5.35, 16.3], [-0.88, 3.63, 16.64], [-10.98, 7.3, 29.55], [0.74, 3.18, 29.13], [-10.58, 8.93, 29.3], [-9.5, 9.13, 27.5], [-11.04, 7.29, 27.15], [-8.68, 7.72, 26.82], [1.74, 3.37, 25.43], [-9.61, 9.12, 25.09], [-11.17, 7.27, 24.74], [-10.08, 7.47, 23.35], [1.59, 3.35, 23.02], [-9.76, 9.1, 22.65], [-12.56, 7.01, 21.26], [-10.22, 7.44, 20.94], [1.47, 3.32, 20.58], [-11.14, 8.83, 19.12], [1.02, 1.68, 18.86], [-10.34, 7.44, 18.44], [-6.57, 6.54, 29.55], [-8.56, 7.73, 29.13], [-6.18, 8.18, 29.3], [-5.1, 8.37, 27.5], [-6.63, 6.53, 27.15], [-4.28, 6.96, 26.82], [-7.56, 7.93, 25.43], [-5.2, 8.36, 25.09], [-6.76, 6.51, 24.74], [-5.67, 6.71, 23.35], [-7.71, 7.91, 23.01], [-5.36, 8.33, 22.65], [-8.15, 6.26, 21.25], [-5.8, 6.68, 20.95], [-7.84, 7.88, 20.55], [-6.74, 8.06, 19.03], [-8.28, 6.25, 18.9], [-5.92, 6.66, 18.48], [-2.17, 5.78, 29.55], [-4.16, 6.98, 29.13], [-5.2, 2.1, 29.3], [-4.12, 2.3, 27.5], [-2.23, 5.77, 27.15], [0.13, 6.2, 26.82], [-3.15, 7.17, 25.43], [-4.22, 2.29, 25.09], [-2.36, 5.75, 24.74], [-1.27, 5.95, 23.35], [-3.31, 7.15, 23.01], [-4.38, 2.26, 22.65], [-3.75, 5.5, 21.26], [-1.4, 5.93, 20.93], [-3.43, 7.11, 20.55], [-2.35, 7.29, 19.02], [-3.88, 5.47, 18.89], [-1.59, 5.85, 18.35], [2.24, 5.03, 29.55], [0.25, 6.22, 29.13], [-0.79, 1.34, 29.3], [0.28, 1.54, 27.5], [2.18, 5.01, 27.15], [-12.59, 5.44, 26.82], [-2.17, 1.1, 25.43], [0.18, 1.53, 25.09], [2.04, 4.99, 24.74], [3.14, 5.19, 23.35], [-2.32, 1.07, 23.02], [0.03, 1.5, 22.65], [0.67, 4.74, 21.3], [3.01, 5.17, 20.92], [-2.45, 1.05, 20.57], [-1.35, 1.24, 19.09], [0.54, 4.72, 18.99], [2.9, 5.16, 18.45], [-10.49, 4.27, 29.55], [-12.48, 5.46, 29.13], [-10.09, 5.9, 29.3], [-9.01, 6.09, 27.5], [-10.55, 4.25, 27.15], [-8.19, 4.68, 26.82], [-11.47, 5.65, 25.43], [-9.12, 6.08, 25.09], [-10.68, 4.24, 24.74], [-9.59, 4.43, 23.35], [-11.63, 5.63, 23.02], [-9.27, 6.05, 22.65], [-8.65, 9.29, 21.25], [-9.71, 4.41, 20.93], [-11.78, 5.6, 20.55], [-10.63, 5.81, 19.22], [-8.79, 9.25, 18.86], [-9.83, 4.38, 18.55], [-6.08, 3.51, 29.55], [-8.07, 4.7, 29.13], [-5.69, 5.14, 29.3], [-4.61, 5.33, 27.5], [-6.14, 3.49, 27.15], [-3.79, 3.92, 26.82], [-7.07, 4.89, 25.43], [-4.71, 5.32, 25.09], [-6.27, 3.48, 24.74], [-5.18, 3.68, 23.35], [-7.24, 4.86, 23.01], [-4.87, 5.29, 22.65], [-7.67, 3.21, 21.25], [-5.31, 3.64, 20.92], [-7.37, 4.84, 20.56], [-6.22, 5.05, 19.21], [-7.81, 3.18, 18.9], [-5.48, 3.59, 18.5], [-1.68, 2.75, 29.55], [-3.67, 3.94, 29.13], [-1.28, 4.38, 29.3], [-0.21, 4.57, 27.5], [-1.74, 2.73, 27.15], [0.62, 3.16, 26.82], [-2.66, 4.13, 25.43], [-0.31, 4.56, 25.09], [-1.87, 2.72, 24.74], [-0.78, 2.92, 23.35], [-2.82, 4.11, 23.01], [-0.47, 4.54, 22.66], [-3.26, 2.46, 21.27], [-0.91, 2.9, 20.95], [-2.96, 4.09, 20.57], [-1.85, 4.28, 19.17], [-3.4, 2.41, 18.91], [-1.04, 2.87, 18.58]], "largest_force_eV_per_A": 0.037}, "notes_on_the_results": {"warnings": ["The joined cell has rearranged, moving an atom of Ni in NiGe by 1.6 Å, and another search could end elsewhere."]}, "run_times": ["structure search with the learned potential PET-MAD and D3 (206 atoms): 451 s on 16 vCPUs (AMD EPYC).", "r²SCAN+rVV10 relaxation of a slab in our DFT code, 3 runs (80 to 206 atoms): 174 to 716 s each on 16 vCPUs (AMD EPYC).", "r²SCAN+rVV10 single point of a slab in our DFT code, 3 runs (80 to 206 atoms): 93 to 334 s each on 16 vCPUs (AMD EPYC, Intel Xeon)."]}